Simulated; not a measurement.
{"material": "amorphous SiO₂/largely crystalline HfO₂ with an oxide layer of 75% Ge and 25% Y", "family": "dipole layers between amorphous silica and largely crystalline hafnia", "design": {"dopant": "Ge", "codopant": "Y", "share": 25}, "added_cations_1e14_per_cm2": {"Ge": 5.44, "Y": 1.81}, "method": "Learned potentials made this structure. NEP89 quenched the two films, and PET-MAD relaxed them, and then, with every mass set to 25 u, melted the middle of the stack at 5000 K, held it at 3200 K for 4.5 ps, cooled it to 1400 K in 9 ps and then to 100 K, and relaxed it. r²SCAN at 500 eV (PAW, Γ point, dipole correction) then relaxed it for up to 12 steps, towards 0.12 eV/Å. Atoms tagged 0 stayed where the potentials put them, and those tagged 2 moved as one body. The undoped stacks' and crystalline oxides' values were calculated beforehand in the DFT code, with the same PAW files. A threshold shift is the vacuum step of a blank, which is the same stack with a layer of HfO₂, less this stack's.", "check_against_measurements": "This method missed its check: for six elements, differences between mean shifts were 0.32 V off, where 0.25 was allowed and predicting no change gives 0.44. That supports a large change's direction, and not its size. The other quantities are unchecked. No measured shift was compared for Ge. Measured with Y alone, in other stacks: −0.14 V for 0.1 nm of its oxide, and −0.22 V for 0.7 nm (Zheng et al., IEEE Transactions on Electron Devices, 2022).", "limits": "There is no silicon channel, gate metal or fixed charge, and the layer was put at the interface by hand. The potentials have no explicit long-range electrostatics. PET-MAD's energies favour large dipoles more than r²SCAN's do, so it probably exaggerates differences between layers. The slab's free faces can set its gap. The melt's height is fixed by an assumed volume for each oxide, which the added thickness mostly repeats.", "note": "This is one small glass. Its step scatters from glass to glass by 0.6 to 1.2 V, depending on the layer, so only the mean of many is a prediction. A state's shares are as the DFT code divides it among the atoms, and another division would give other shares.", "zero_of_the_shifts": "The blank only adds HfO₂ to HfO₂, which should shift nothing, yet its vacuum step lies 0.26 ± 0.05 V from that of the stack with no layer, for an unknown cause. So the zero of these shifts is unsure by about that much, and those from the blank were mostly more negative than the measured ones. This layer's mean shift is negative from the blank and positive from the stack with no layer, so the calculation doesn't show which way it moves a threshold.", "threshold_shift_of_all_cells_V": {"mean": -0.084, "standard_error": 0.071, "cells": 126, "mean_from_the_stack_with_no_layer": 0.177}, "r2SCAN": {"vacuum_step_hafnia_less_silica_eV": -2.852, "slab_gap_eV": 3.421, "highest_filled_state_shares": {"Si": 0.01, "O": 0.95, "Hf": 0.03, "Ge": 0.01, "Y": 0.0}, "lowest_empty_state_shares": {"Si": 0.0, "O": 0.39, "Hf": 0.61, "Ge": 0.0, "Y": 0.0}, "threshold_shift_V": 1.158, "largest_force_left_eV_per_angstrom": 0.081, "dopants": {"Ge": {"effective_coordination_number": 4.22, "oxygen_bond_angstrom": 1.781, "share_of_its_oxygens_on_Si": 0.26, "share_of_its_oxygens_on_Hf": 0.65}, "Y": {"effective_coordination_number": 4.15, "oxygen_bond_angstrom": 2.177, "share_of_its_oxygens_on_Si": 0.5, "share_of_its_oxygens_on_Hf": 0.3}}, "Si_O_Si_bridges": 42, "oxygens_on_one_Si": 12, "O_O_bonds": 0}, "structure_from_the_learned_potentials": {"cell_angstrom": [10.5, 10.5, 29.0], "elements": "Si O O O O O Si O O O O O Si Si O Si O O O Si O O O Si O Si Si Si O O Si Si O Si Si Si O O O Si Si O Si O O Si O O O O O Si O Si O O O O Si O Si O Si O O O O O O O O O O O O O O O Hf Hf O O O O O Hf Hf Hf Hf O O O O O O O Hf O Hf Hf O Hf O Hf Hf O O O O O Hf O O O O O O Hf O O O Hf O O Hf Hf O Hf O O Hf O Hf Hf O Hf O O O O O O Hf Hf O O O Ge O O O Y Ge O O O Ge O Ge O Ge O O Y O O Ge", "tags": "11011111001111111000010010000111011000100000100000101010101000101110011111122212122121211121221121222221222111211212211212111112221221221112221111111111111111111111111", "positions_angstrom": [[0.538, 1.444, 11.477], [3.439, 6.52, 13.084], [5.498, 1.942, 7.657], [5.783, 7.639, 11.388], [10.166, 0.274, 12.073], [3.696, 7.759, 9.751], [2.532, 6.734, 9.34], [9.007, 9.309, 16.42], [8.62, 5.064, 6.558], [3.021, 6.167, 7.864], [4.504, 1.738, 12.179], [9.867, 4.884, 11.026], [4.935, 8.56, 10.376], [10.134, 4.22, 12.466], [4.828, 5.192, 11.246], [8.732, 8.123, 15.33], [7.417, 5.542, 11.276], [2.45, 4.68, 5.655], [6.457, 4.384, 7.886], [3.416, 8.642, 6.119], [3.221, 0.674, 7.297], [8.454, 5.854, 8.952], [1.993, 8.897, 6.914], [6.089, 3.212, 6.835], [8.221, 8.607, 13.826], [8.752, 9.887, 7.18], [2.376, 6.126, 6.349], [6.188, 8.374, 7.669], [5.011, 3.895, 5.832], [3.889, 1.612, 9.733], [3.351, 5.345, 11.926], [3.668, 0.856, 11.13], [9.232, 0.253, 5.88], [8.783, 6.0, 10.521], [4.713, 6.972, 14.076], [0.744, 7.982, 7.441], [3.233, 3.182, 7.65], [9.786, 8.64, 7.352], [1.13, 7.512, 8.976], [7.53, 5.58, 7.674], [8.826, 3.444, 6.459], [0.48, 1.343, 7.498], [0.002, 1.269, 5.938], [3.533, 9.895, 5.088], [2.376, 5.731, 10.644], [3.462, 3.5, 6.051], [7.404, 2.807, 5.987], [4.726, 8.61, 7.052], [8.807, 0.345, 8.499], [3.287, 2.171, 5.144], [7.701, 7.04, 15.816], [3.953, 1.818, 8.199], [5.032, 3.214, 14.284], [2.821, 0.724, 5.691], [3.047, 3.917, 12.656], [9.991, 2.781, 5.531], [8.656, 3.957, 13.18], [9.069, 2.975, 8.001], [6.042, 6.09, 11.818], [6.768, 6.92, 7.251], [9.789, 1.638, 8.558], [0.836, 6.633, 6.511], [3.844, 2.652, 13.333], [7.237, 9.408, 7.006], [4.268, 9.87, 11.021], [10.448, 1.832, 9.993], [0.426, 2.833, 12.327], [3.229, 7.18, 5.437], [1.272, 0.677, 5.177], [9.205, 7.482, 10.867], [0.467, 5.287, 13.405], [6.061, 8.81, 9.22], [5.81, 4.86, 19.456], [2.941, 4.761, 19.689], [0.99, 2.593, 15.839], [10.051, 5.391, 23.863], [1.994, 5.397, 23.902], [7.562, 3.649, 22.094], [1.637, 5.904, 18.191], [0.846, 0.142, 23.483], [0.884, 10.039, 18.619], [10.089, 3.641, 21.905], [1.996, 8.891, 23.902], [8.45, 5.315, 20.39], [4.796, 5.403, 23.844], [2.19, 1.08, 15.895], [3.427, 8.896, 22.367], [4.358, 3.395, 19.032], [7.767, 0.585, 16.668], [10.467, 7.134, 17.937], [4.798, 1.902, 23.845], [7.623, 0.138, 18.717], [10.088, 7.143, 21.906], [4.837, 7.148, 21.885], [3.168, 2.09, 20.257], [6.837, 4.375, 15.621], [8.679, 5.399, 22.39], [3.455, 9.891, 19.58], [8.679, 1.899, 22.389], [0.847, 7.144, 23.484], [7.564, 7.151, 22.094], [6.087, 0.151, 23.477], [4.796, 8.9, 23.841], [9.566, 0.316, 19.55], [0.848, 3.643, 23.484], [2.308, 0.143, 22.084], [4.836, 3.646, 21.889], [6.224, 8.893, 20.476], [2.857, 9.584, 16.683], [9.16, 8.894, 20.238], [6.089, 3.65, 23.477], [7.598, 7.016, 18.73], [0.798, 10.271, 15.56], [7.236, 5.401, 23.907], [5.885, 2.2, 19.641], [2.311, 3.646, 22.087], [10.052, 8.899, 23.861], [9.43, 6.988, 19.629], [4.579, 4.049, 17.12], [1.998, 1.892, 23.902], [8.674, 2.005, 20.336], [6.089, 7.151, 23.474], [0.562, 5.64, 19.972], [2.398, 7.728, 18.122], [6.095, 7.027, 19.988], [10.037, 2.994, 17.054], [0.915, 3.862, 18.243], [3.428, 1.896, 22.37], [7.239, 1.902, 23.912], [7.561, 0.152, 22.095], [7.498, 3.598, 19.714], [7.236, 8.902, 23.908], [3.427, 5.398, 22.369], [5.805, 0.069, 19.583], [2.308, 7.146, 22.082], [8.679, 8.902, 22.388], [1.617, 5.729, 16.178], [4.58, 6.66, 15.625], [9.577, 1.19, 17.682], [4.835, 0.149, 21.888], [10.056, 1.893, 23.858], [10.087, 0.139, 21.903], [1.155, 3.669, 20.211], [0.873, 8.882, 16.92], [0.776, 1.642, 19.898], [6.824, 10.16, 12.189], [4.839, 7.331, 18.505], [2.255, 0.757, 19.214], [2.085, 0.943, 11.412], [8.59, 2.238, 15.553], [6.735, 10.401, 15.146], [6.185, 6.16, 16.936], [0.328, 5.799, 15.057], [6.144, 1.85, 16.834], [10.306, 7.508, 15.166], [5.982, 6.123, 13.435], [6.523, 9.477, 13.724], [2.939, 1.644, 17.818], [3.842, 8.835, 17.995], [5.317, 9.819, 17.836], [5.538, 3.164, 15.935], [5.044, 8.564, 13.881], [9.564, 4.719, 15.729], [8.732, 9.336, 11.705], [3.021, 1.628, 14.243], [8.356, 3.791, 18.041], [8.293, 3.807, 14.848]]}, "structure_after_r2SCAN": {"cell_angstrom": [10.5, 10.5, 29.0], "elements": "Si O O O O O Si O O O O O Si Si O Si O O O Si O O O Si O Si Si Si O O Si Si O Si Si Si O O O Si Si O Si O O Si O O O O O Si O Si O O O O Si O Si O Si O O O O O O O O O O O O O O O Hf Hf O O O O O Hf Hf Hf Hf O O O O O O O Hf O Hf Hf O Hf O Hf Hf O O O O O Hf O O O O O O Hf O O O Hf O O Hf Hf O Hf O O Hf O Hf Hf O Hf O O O O O O Hf Hf O O O Ge O O O Y Ge O O O Ge O Ge O Ge O O Y O O Ge", "tags": "11011111001111111000010010000111011000100000100000101010101000101110011111122212122121211121221121222221222111211212211212111112221221221112221111111111111111111111111", "positions_angstrom": [[0.366, 1.411, 11.492], [3.194, 6.441, 13.026], [5.498, 1.942, 7.657], [5.665, 7.636, 11.421], [10.012, 0.194, 12.027], [3.638, 7.697, 9.778], [2.472, 6.702, 9.32], [8.504, 9.285, 16.55], [8.62, 5.064, 6.558], [3.021, 6.167, 7.864], [4.232, 1.639, 12.32], [9.666, 4.84, 11.158], [4.85, 8.549, 10.364], [9.852, 4.13, 12.585], [4.661, 5.146, 11.263], [8.258, 8.097, 15.446], [7.223, 5.5, 11.292], [2.45, 4.68, 5.655], [6.457, 4.384, 7.886], [3.416, 8.642, 6.119], [3.221, 0.674, 7.297], [8.397, 5.85, 9.004], [1.993, 8.897, 6.914], [6.089, 3.212, 6.835], [7.824, 8.601, 13.939], [8.752, 9.887, 7.18], [2.376, 6.126, 6.349], [6.188, 8.374, 7.669], [5.011, 3.895, 5.832], [3.865, 1.634, 9.753], [3.155, 5.269, 11.871], [3.52, 0.844, 11.111], [9.232, 0.253, 5.88], [8.619, 5.965, 10.596], [4.419, 6.927, 14.04], [0.744, 7.982, 7.441], [3.233, 3.182, 7.65], [9.786, 8.64, 7.352], [1.093, 7.511, 8.975], [7.53, 5.58, 7.674], [8.826, 3.444, 6.459], [0.48, 1.343, 7.498], [0.002, 1.269, 5.938], [3.533, 9.895, 5.088], [2.233, 5.664, 10.571], [3.462, 3.5, 6.051], [7.404, 2.807, 5.987], [4.726, 8.61, 7.052], [8.807, 0.345, 8.499], [3.287, 2.171, 5.144], [7.226, 7.017, 15.926], [3.953, 1.818, 8.199], [4.515, 3.159, 14.423], [2.821, 0.724, 5.691], [2.77, 3.845, 12.565], [9.991, 2.781, 5.531], [8.343, 3.878, 13.255], [9.069, 2.975, 8.001], [5.857, 6.07, 11.836], [6.768, 6.92, 7.251], [9.789, 1.638, 8.558], [0.836, 6.633, 6.511], [3.428, 2.576, 13.367], [7.237, 9.408, 7.006], [4.138, 9.865, 10.96], [10.358, 1.874, 10.018], [0.149, 2.743, 12.429], [3.229, 7.18, 5.437], [1.272, 0.677, 5.177], [9.007, 7.442, 11.019], [0.142, 5.185, 13.586], [6.017, 8.776, 9.236], [5.182, 4.941, 19.589], [2.308, 4.876, 19.858], [0.46, 2.625, 15.938], [9.361, 5.47, 23.956], [1.304, 5.476, 23.995], [6.872, 3.728, 22.187], [1.014, 5.981, 18.362], [0.156, 0.221, 23.576], [0.257, 10.089, 18.75], [9.399, 3.72, 21.998], [1.305, 8.97, 23.995], [7.766, 5.4, 20.487], [4.106, 5.482, 23.937], [1.648, 1.101, 15.917], [2.737, 8.975, 22.46], [3.741, 3.507, 19.17], [7.25, 0.606, 16.725], [9.849, 7.185, 18.063], [4.107, 1.982, 23.938], [7.019, 0.181, 18.798], [9.398, 7.222, 21.999], [4.147, 7.227, 21.978], [2.497, 2.194, 20.336], [6.352, 4.369, 15.677], [7.989, 5.478, 22.483], [2.817, 9.971, 19.696], [7.989, 1.978, 22.482], [0.157, 7.223, 23.577], [6.874, 7.23, 22.187], [5.397, 0.23, 23.57], [4.106, 8.979, 23.934], [8.936, 0.372, 19.654], [0.158, 3.722, 23.577], [1.618, 0.222, 22.177], [4.146, 3.725, 21.982], [5.546, 8.969, 20.583], [2.258, 9.58, 16.766], [8.51, 8.96, 20.346], [5.399, 3.729, 23.57], [6.957, 7.105, 18.836], [0.21, 10.331, 15.659], [6.546, 5.48, 24.0], [5.242, 2.284, 19.735], [1.621, 3.725, 22.18], [9.362, 8.978, 23.954], [8.783, 7.058, 19.723], [4.117, 4.06, 17.249], [1.308, 1.971, 23.995], [8.016, 2.069, 20.433], [5.399, 7.23, 23.567], [-0.127, 5.667, 20.102], [1.762, 7.806, 18.334], [5.437, 7.104, 20.072], [9.497, 3.027, 17.138], [0.341, 3.914, 18.358], [2.738, 1.975, 22.463], [6.549, 1.981, 24.005], [6.87, 0.231, 22.188], [6.88, 3.668, 19.793], [6.546, 8.981, 24.001], [2.737, 5.477, 22.462], [5.203, 0.144, 19.65], [1.618, 7.225, 22.175], [7.988, 8.981, 22.481], [1.105, 5.762, 16.371], [4.183, 6.611, 15.578], [9.006, 1.236, 17.784], [4.145, 0.228, 21.981], [9.366, 1.972, 23.951], [9.397, 0.218, 21.996], [0.498, 3.72, 20.321], [0.266, 8.941, 17.028], [0.128, 1.702, 20.022], [6.592, 10.195, 12.254], [4.219, 7.376, 18.562], [1.611, 0.823, 19.3], [1.926, 0.952, 11.357], [8.074, 2.253, 15.63], [6.254, 10.397, 15.197], [5.664, 6.178, 17.008], [-0.129, 5.78, 15.186], [5.642, 1.838, 16.939], [9.834, 7.489, 15.29], [5.739, 6.109, 13.455], [6.165, 9.489, 13.743], [2.291, 1.655, 17.881], [3.21, 8.894, 18.129], [4.676, 9.883, 17.942], [5.058, 3.169, 16.051], [4.712, 8.528, 13.852], [9.054, 4.738, 15.822], [8.498, 9.31, 11.804], [2.463, 1.627, 14.226], [7.793, 3.838, 18.152], [7.815, 3.817, 14.885]]}, "run_times": ["melt and quench of 2 cells with the learned potential PET-MAD, 64 runs (167 atoms): 2,322 to 6,673 s each on 4 vCPUs (AMD EPYC, Intel Xeon).", "r²SCAN relaxation, 127 runs (167 atoms): 107 to 737 s each on 16 vCPUs (AMD EPYC, Intel Xeon).", "HSE06 single point, 4 runs (167 atoms): 471 to 529 s each on 16 vCPUs (AMD EPYC)."]}